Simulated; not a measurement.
{"material": "amorphous Si₂N₂O", "defect": "Cd in place of Si", "method": "These results are calculated by density functional theory, in the hybrid HSE06 unless a key names another functional. The film is modelled by 6 periodic cells, with no surface, which were chosen from 32 for a low energy, a wide gap and few dangling bonds. First the learned potential PET-MAD-S 1.6 quenched 1 from the melt at about 60 K/ps, with springs to keep hot anions from pairing; learned NEP potentials quenched 5 from the melt at about 4 K/ps and a chosen density, with springs against gas molecules, and the learned PET-MAD-S 1.6 annealed those. r²SCAN then aged each by keeping whichever of over 100 local disturbances lowered it, and r²SCAN+rVV10 relaxed it to zero stress. Plain r²SCAN then relaxed its atoms once more. Each site is a random Si atom of a cell. The film only relaxes about the defect, and isn't melted or annealed with it, so an impurity that was there during growth may be bonded otherwise. Our plane-wave PAW DFT code relaxed each charge at fixed volume and spin, first in r²SCAN (500 eV) from distorted starts and from the neighbouring charges' structures, and then in HSE06 (450 eV) from the best of those, at the k-point (¼, ¼, ¼), with Γ too for the band edges. Spin–orbit coupling and zero-point motion are left out. Charged cells have Kumagai and Oba's correction, and vertical levels that of Gake et al., both in our own code, with the film's dielectric constants from perturbation theory in r²SCAN, at Γ in one to three of its cells.", "known_error": "In our tests, mostly on vacancies, H and main-group guests in oxides and nitrides, a site's thermodynamic level in HSE06 moved by 0.05 eV in VASP at the same structures (root mean square), by 0.2 in a cell four times as large, and by 0.2 with 60% more starts, which moved a mean of six sites by 0.1. Most hardly moved, and a few by 1 eV or more. Those starts moved HSE06's vertical levels by 0.4 eV, and formation energies in both HSE06 and r²SCAN by 0.2, apart from two sites in Si₃N₄. Where we compared them, HSE06's gaps of such cells lay from about 1.5 eV under measured ones (SiO₂ and AlN) to about 1 over (Nb₂O₅), so whether a level near an edge is in a real film's gap isn't settled.", "check_against_measurements": "We found no measured level of an identified defect in an amorphous nitride. In HSE06, eleven vertical levels in amorphous oxides were 0.9 eV from measured absorption, photoemission and detrapping energies (root mean square), which misses our bar of 0.6, though an absorption also has the attraction that these leave out. The error in a change was 1.2 eV, against 2.1 for predicting none. HSE06's thermodynamic levels in two silicate glasses failed against redox potentials in melts: under 80% of pairs were in order, and changes were worse than predicting none. A melt compensates each charge and these cells don't, and the errors follow the defect's charge, by about 1 eV for each unit.", "definitions": "A level is the Fermi level at which two relaxed charges are equal in energy, whatever barrier lies between them. A vertical level keeps the atoms of its first charge, and has no attraction between electron and hole. Each method's edges are its own highest filled and lowest empty levels of the same cell with nothing added. They can be tail states, and they and the film's own traps can lie on the miscoordinated atoms that a fast quench leaves. U is the level at which a charge gains an electron less that at which it loses one. It is given only at sites where every carrier is on or beside the defect, and the spin on the Cd changes in both steps with no bond between anions made or broken, so its mean needn't be the difference of the mean levels. A carrier counts as spread if under about half of it lies in a sphere of 15 atoms' volume. So small a cell can't hold a shallow, hydrogen-like state. A state with no unpaired electron is spin-restricted. Each method has its own state of each charge, which is the lowest that it found, except that one with a spread carrier has to be 0.7 eV lower to count, and one with a carrier trapped elsewhere 0.5 eV. Charges that weren't tried can be lower, as the film itself can trap further carriers. A bond is any contact within 0.45 Å of the covalent radii's sum that no third atom bridges at over 80°. Formation energies have the Fermi level at the method's own valence edge, and exchange atoms with hcp Cd and Si. They leave out what the glass itself gained, where undoing the defect shows a gain. If the Cd held all the change, its formal valence would be the charge plus 4. An atom's spin or share is that in its Voronoi cell.", "charges_tried": ["0", "−1", "−2"], "site": "3 of 6", "place_angstrom": [3.43, 8.73, 1.81], "bonds_of_the_Si_that_was_there_in_r2scan": "N at 1.71, N at 1.74, N at 1.74, N at 1.79 Å", "the_host_cells_atoms_by_number_of_bonds_in_r2scan": {"N": {"2": 1, "3": 42, "4": 1}, "O": {"2": 22}, "Si": {"4": 44}}, "structure_before_relaxing_made_from_the_r2scan_host": {"lattice_angstrom": [[10.882, 0.043, 0.028], [0.043, 10.531, -0.112], [0.028, -0.112, 10.928]], "positions_angstrom": {"N1": [3.54, 1.75, 7.59], "N2": [4.37, 1.35, 4.31], "N3": [6.91, 5.54, 5.62], "N4": [8.77, 7.48, 9.7], "N5": [7.25, 0.51, 3.97], "N6": [9.35, 7.92, 1.51], "N7": [2.83, 6.59, 3.69], "N8": [6.58, 8.0, 3.61], "N9": [4.87, 3.47, 5.88], "N10": [1.33, 0.74, 10.61], "N11": [2.66, 8.43, 6.0], "N12": [3.5, 10.51, 1.54], "N13": [9.22, 5.3, 0.28], "N14": [0.47, 10.29, 5.78], "N15": [8.69, 10.05, 10.65], "N16": [6.85, 6.48, 1.31], "N17": [10.92, 7.11, 3.71], "N18": [3.89, 5.09, 1.37], "N19": [2.04, 6.16, 10.32], "N20": [1.95, 9.88, 8.11], "N21": [6.34, 1.31, 6.62], "N22": [5.47, 5.63, 9.98], "N23": [1.88, 7.98, 1.6], "N24": [10.77, 5.55, 8.6], "N25": [2.93, 4.0, 3.85], "N26": [4.69, 7.68, 1.34], "N27": [8.09, 1.67, 8.77], "N28": [4.8, 7.43, 5.56], "N29": [6.72, 2.89, 4.08], "N30": [7.58, 9.65, 8.17], "N31": [2.05, 2.85, 5.73], "N32": [10.25, -0.04, 8.55], "N33": [5.35, 5.42, 3.75], "N34": [8.02, 5.11, 8.52], "N35": [9.54, 5.86, 6.01], "N36": [0.86, 2.49, 1.92], "N37": [0.3, 8.65, 10.29], "N38": [3.69, 9.12, 3.49], "N39": [1.55, 3.73, 10.6], "N40": [7.3, 3.44, 10.73], "N41": [10.88, 4.27, 4.09], "N42": [4.73, 9.72, 7.41], "N43": [5.84, 3.13, 8.7], "N44": [8.96, 3.05, 2.29], "O45": [6.29, 0.71, 10.39], "O46": [0.34, 7.77, 7.07], "O47": [1.95, 0.72, 3.89], "O48": [6.03, 8.27, 9.91], "O49": [2.86, 8.91, 10.51], "O50": [10.34, 1.63, 4.09], "O51": [3.95, 7.26, 8.25], "O52": [1.28, 5.48, 6.0], "O53": [9.19, 1.22, 6.46], "O54": [0.64, 2.01, 7.7], "O55": [7.22, 1.41, 1.57], "O56": [8.78, 5.78, 3.1], "O57": [8.95, 8.87, 4.18], "O58": [8.04, 3.49, 6.53], "O59": [10.03, 2.57, 10.71], "O60": [1.28, 5.42, 1.89], "O61": [6.84, 9.31, 5.75], "O62": [6.55, 7.17, 7.9], "O63": [6.74, 9.43, 1.44], "O64": [3.84, 0.51, 9.84], "O65": [0.08, 9.72, 2.98], "O66": [2.2, 4.15, 8.12], "Si67": [9.97, 5.73, 4.25], "Si68": [1.35, 4.88, 9.32], "Si69": [1.69, 7.78, 10.83], "Si70": [1.44, 6.79, 2.74], "Si71": [4.1, 8.18, 6.9], "Si72": [7.39, 8.16, 8.93], "Si73": [6.05, 1.45, 4.75], "Si74": [6.26, 7.97, 1.94], "Si75": [8.14, 5.13, 6.73], "Si76": [8.88, 3.58, 0.58], "Si77": [2.27, 5.05, 0.65], "Si78": [10.57, 2.9, 3.01], "Si79": [2.83, 0.15, 0.1], "Si80": [5.19, 6.1, 0.76], "Si81": [2.08, 2.7, 7.38], "Si82": [6.05, 4.27, 4.82], "Si83": [6.04, 6.73, 4.68], "Si84": [7.97, 2.02, 7.12], "Si85": [0.76, 10.09, 9.39], "Si86": [3.78, 5.25, 3.12], "Si87": [1.28, 9.05, 6.69], "Si88": [0.08, 6.16, 6.92], "Si89": [3.43, 7.88, 4.6], "Si90": [3.47, 0.17, 8.29], "Si91": [5.33, 7.04, 9.05], "Si92": [7.73, 2.02, 2.98], "Si93": [10.62, 0.82, 7.11], "Si94": [6.78, 2.12, 9.77], "Si95": [1.5, 4.24, 4.89], "Si96": [6.36, 10.09, 7.05], "Si97": [6.67, 4.49, 9.46], "Si98": [7.17, 0.12, 0.64], "Si99": [3.39, 0.25, 3.37], "Si100": [0.43, 0.3, 4.22], "Si101": [3.54, 2.79, 4.89], "Si102": [10.03, 8.44, 3.06], "Si103": [8.55, 6.32, 1.54], "Si104": [0.7, 2.42, 0.31], "Si105": [5.05, 2.54, 7.3], "Si106": [9.27, 5.8, 9.52], "Si107": [8.68, 0.1, 9.11], "Si108": [9.56, 8.53, 10.86], "Si109": [7.42, 9.37, 4.25], "Cd110": [3.43, 8.73, 1.81]}}, "gap_in_hse06_ev": 4.23, "gap_in_r2scan_ev": 3.28, "levels": [{"charges": "0/−1", "above_valence_edge_in_hse06_ev": 0.78, "below_conduction_edge_in_hse06_ev": 3.46, "above_valence_edge_in_r2scan_ev": 0.19, "notes_on_hse06": ["Here a carrier lies mainly on the film's atoms beyond the defect's first neighbours at charge 0, in a trap that the film has anyway or that the defect made."]}, {"charges": "−1/−2", "above_valence_edge_in_hse06_ev": 1.02, "below_conduction_edge_in_hse06_ev": 3.21, "above_valence_edge_in_r2scan_ev": 0.58, "notes_on_hse06": ["Here the spin changes on the atoms beside the Cd, and hardly on the Cd itself."]}], "vertical_levels": [{"from_charge": "−1", "to_charge": "−2", "above_valence_edge_in_hse06_ev": 1.69, "below_conduction_edge_in_hse06_ev": 2.54}], "states_in_hse06": [{"charge": "0", "unpaired_electrons": 2, "carriers": "some trapped elsewhere in the film", "lowest_of_the_charges_tried_at_fermi_levels": "below 0.78 eV", "formation_energy_in_r2scan_ev": 7.54, "bonds_of_the_added_Cd": "N at 2.00, N at 2.15, N at 2.21, N at 2.25, O at 2.31 Å", "atoms_with_most_spin": [{"atom": "N36", "spin": 0.84, "from_the_added_atom_angstrom": 5.1, "bonds": "Si at 1.72, Si at 1.72 Å"}, {"atom": "N38", "spin": 0.49, "from_the_added_atom_angstrom": 2.2, "bonds": "Si at 1.69, Si at 1.69, Cd at 2.15 Å"}, {"atom": "N12", "spin": 0.25, "from_the_added_atom_angstrom": 2.2, "bonds": "Si at 1.67, Si at 1.69, Cd at 2.25 Å"}], "other_minima": [{"uncorrected_energy_over_this_in_hse06_ev": 1.22, "unpaired_electrons": 0, "carriers": "on or beside the defect"}], "unpaired_electrons_tried_in_either_method": [0, 2], "starts": {"HSE06": 4, "r²SCAN": 17}, "largest_force_ev_per_angstrom": 0.014, "relaxed_positions_of_atoms_that_moved_over_0.15_angstrom": {"N2": [4.34, 1.51, 4.33], "N7": [2.89, 6.76, 3.57], "N12": [3.49, 10.96, 1.58], "N16": [6.96, 6.33, 1.3], "N23": [1.37, 7.94, 1.58], "N25": [2.92, 4.14, 3.94], "N26": [4.85, 7.46, 1.23], "N38": [3.77, 9.44, 3.8], "O47": [1.88, 0.89, 3.88], "O49": [2.7, 9.01, 10.57], "O60": [1.37, 5.32, 1.99], "Si74": [6.33, 7.84, 1.87], "Si80": [5.3, 5.93, 0.76], "Si99": [3.35, 0.47, 3.37]}}, {"charge": "−1", "unpaired_electrons": 1, "carriers": "on or beside the defect", "lowest_of_the_charges_tried_at_fermi_levels": "above 0.78 eV and below 1.02 eV", "formation_energy_in_r2scan_ev": 7.74, "correction_included_in_hse06_ev": 0.11, "bonds_of_the_added_Cd": "N at 2.00, N at 2.15, N at 2.21, N at 2.24, O at 2.30 Å", "atoms_with_most_spin": [{"atom": "N38", "spin": 0.47, "from_the_added_atom_angstrom": 2.2, "bonds": "Si at 1.69, Si at 1.70, Cd at 2.15 Å"}, {"atom": "N12", "spin": 0.28, "from_the_added_atom_angstrom": 2.2, "bonds": "Si at 1.68, Si at 1.69, Cd at 2.24 Å"}], "other_minima": [{"uncorrected_energy_over_this_in_hse06_ev": -0.37, "unpaired_electrons": 1, "carriers": "some trapped elsewhere in the film"}], "unpaired_electrons_tried_in_either_method": [1], "starts": {"HSE06": 3, "r²SCAN": 8}, "largest_force_ev_per_angstrom": 0.017, "relaxed_positions_of_atoms_that_moved_over_0.15_angstrom": {"N2": [4.35, 1.53, 4.32], "N7": [2.9, 6.78, 3.56], "N12": [3.47, 10.97, 1.57], "N16": [6.96, 6.33, 1.3], "N23": [1.36, 7.97, 1.59], "N25": [2.93, 4.16, 3.94], "N26": [4.85, 7.46, 1.23], "N38": [3.83, 9.44, 3.78], "O49": [2.71, 9.01, 10.57], "O60": [1.39, 5.35, 1.99], "Si74": [6.33, 7.84, 1.88], "Si80": [5.29, 5.93, 0.75], "Si99": [3.35, 0.47, 3.37], "Si101": [3.57, 2.94, 4.94]}}, {"charge": "−2", "unpaired_electrons": 0, "lowest_of_the_charges_tried_at_fermi_levels": "above 1.02 eV", "formation_energy_in_r2scan_ev": 8.31, "correction_included_in_hse06_ev": 0.75, "bonds_of_the_added_Cd": "N at 2.02, N at 2.16, N at 2.23, N at 2.31, O at 2.36 Å", "unpaired_electrons_tried_in_either_method": [0], "starts": {"HSE06": 1, "r²SCAN": 6}, "largest_force_ev_per_angstrom": 0.02, "relaxed_positions_of_atoms_that_moved_over_0.15_angstrom": {"N2": [4.35, 1.55, 4.3], "N7": [2.91, 6.78, 3.59], "N12": [3.49, 11.05, 1.55], "N16": [6.96, 6.31, 1.31], "N23": [1.35, 7.98, 1.6], "N25": [2.92, 4.16, 3.95], "N26": [4.84, 7.46, 1.18], "N38": [3.85, 9.46, 3.81], "O49": [2.67, 9.04, 10.54], "O57": [8.92, 8.88, 4.03], "O60": [1.39, 5.37, 2.0], "Si74": [6.3, 7.83, 1.87], "Si79": [2.81, 0.28, 0.18], "Si80": [5.28, 5.93, 0.75], "Si89": [3.49, 8.07, 4.59], "Si99": [3.37, 0.44, 3.35]}}]}